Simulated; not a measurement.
{"film": "amorphous AlN", "guest": "Be", "charge": "+2", "method": "Plane-wave PAW DFT in our DFT code, at Γ, in fixed periodic cells with one added atom of the guest. Many starts were proposed by a learned potential, and r²SCAN found every structure here, with a cutoff of 330 eV, coarse grids and a held total spin. Energies are single points at those structures, with a free spin and the program's search for lower electronic states, in r²SCAN, r²SCAN+rVV10 and PBEsol at 570 eV, and in HSE06 and DD-PBE0 at 510 eV. (The cutoffs are smooth, and the program's warnings quote their upper ends, 10% higher.) Another method may prefer another site, spin or path than r²SCAN's. DD-PBE0 is PBE0 with 1/ε∞ of exact exchange, here 0.23. A full shell with a wide gap was tested for a magnetic state only in r²SCAN. There is no spin–orbit coupling, and no thermal or zero-point term. A cell's highest filled and lowest empty Kohn–Sham levels are given where they lie at the guest, shifted for its images, which can put them outside the gap.", "cells": "The film is modelled by 6 periodic cells, with no surface, which were chosen from 12 for a low energy and a wide gap. First the learned potential PET-MAD-S 1.6 quenched them from the melt at a median rate of about 100 K/ps, with springs to keep hot anions from pairing. r²SCAN, in an earlier build of our DFT code, then aged each by keeping whichever of over 100 local disturbances lowered it, and r²SCAN+rVV10 relaxed it to zero stress. This record uses 3 of them.", "check_against_measurements": "This film and charge haven't been checked. In the method's main check, which it missed, singly charged ions' barriers in SiO₂ and As₂Se₃ were about a quarter too low. Six looser comparisons were from 56% too low to 31% too high, and four disputed or doubtful measurements were missed by factors of 2 to 9.", "known_errors": "Cells' barriers scatter by a median 21% of their mean. A missed chain leaves a barrier too high, and a missed site too low. Searched twice as hard from another seed, 11 barriers under 2.8 eV moved by a mean of 7% (37% at worst). Higher ones are usually too high: 11 moved by a mean of 12% (39% at worst), mostly downwards. The RPA, at r²SCAN's structures, differed from 113 full shells' barriers by a mean of 4%, and VASP's r²SCAN from 14 barriers by 1%. In cells four times as large, 9 barriers at charge +1 moved by a mean of 1.4%, and 3 other saddles weren't found again. Real films have rarer and deeper traps, and other defects, than a few small cells do.", "film_alone": {"atoms_in_a_cell": {"Al": 54, "N": 54}, "density_g_per_cm3": 3.11, "r²SCAN_permittivity_at_Γ_as_a_median_of_three_cells": {"static": 9.71, "optical": 4.26}, "gap_at_Γ_eV": {"r²SCAN": 2.81, "r²SCAN+rVV10": 2.77, "PBEsol": 2.27, "HSE06": 3.54, "DD-PBE0": 4.12}}, "definitions": "A cell's barrier is the highest top on the lowest chain of hops found that takes the guest from its lowest site to a site at least 10 Å away, and counts from the lowest site. The search, in r²SCAN, pulled the guest from the low sites in many directions, ran elastic bands between some of them, converged the saddles that mattered, and relaxed to both sides of each. The other methods were run only at the first site and r²SCAN's one or two highest tops, so they can miss their own highest. It's that atom's own barrier, with no field and no other defect. The charge is the whole cell's, and the barrier has no correction for its images. The film's strain energy is that of its atoms as they stand, with the guest taken away, over the untouched film. Its lasting change compares the last site with the first, each emptied and relaxed. Two of the film's atoms count as bonded up to 0.33 Å over their covalent radii's sum, unless both are Si, Ge, B or P and they share two or more N, O or C neighbours. A bond is listed as broken or made only if their distance also changes by over 0.5 Å, and a metal's contacts with metals, Si or Ge aren't listed.", "this_charge's_mean_energy_over_the_stablest_at_mid-gap_eV": {"r²SCAN": 0.0, "HSE06": 0.0}, "mean_barrier_eV": {"r²SCAN": 2.77, "r²SCAN+rVV10": 2.75, "PBEsol": 2.46, "HSE06": 2.77, "DD-PBE0": 2.75}, "methods_spread_percent_of_r²SCAN's": 11, "methods_agree_on_the_cells'_order": true, "rates": {"about": "log₁₀ of the rate a second of such a move, from each method's mean barrier, with an assumed prefactor of 10¹³ a second, no field, and the film and the charge unchanged. An error of 0.2 eV is 1.5 powers of ten at 400 °C.", "100 °C": {"r²SCAN": -24.4, "r²SCAN+rVV10": -24.1, "PBEsol": -20.2, "HSE06": -24.4, "DD-PBE0": -24.1, "r²SCAN's_slowest_and_fastest_cells": [-27.2, -22.1]}, "400 °C": {"r²SCAN": -7.7, "r²SCAN+rVV10": -7.6, "PBEsol": -5.4, "HSE06": -7.7, "DD-PBE0": -7.6, "r²SCAN's_slowest_and_fastest_cells": [-9.3, -6.4]}}, "by_cell": {"cell 1": {"search": "5 paths that a learned potential proposed, 519 pulls and 20 bands met 187 sites and 64 converged saddles, in 17,921 force calls, of which the last 3,365 gained little or nothing.", "barrier_eV": {"r²SCAN": 2.6, "r²SCAN+rVV10": 2.57, "PBEsol": 2.33, "HSE06": 2.6, "DD-PBE0": 2.59}, "r²SCAN": {"lowest_site": {"film's_bonds_changed": {"broken": {"Al–N": 4}, "made": {"Al–N": 3}}, "neighbours_Å": "N 1.66, N 1.74, N 1.79, Al 2.36", "guest's_Bader_charge_e": 1.72, "cell's_moment_μB": 0, "film's_strain_energy_eV": 2.43, "atoms_within_3.6_Å_of_the_guest_xyz": "N 1.34 0.92 0.33; N -1.43 0.34 -0.93; N -0.31 -1.69 0.51; Al -1.27 -1.60 -1.17; Al -0.81 -0.82 2.21; Al 2.21 0.60 -1.37; Al -0.70 1.89 -1.85; Al 0.81 2.72 0.55; Al -2.71 0.95 0.41; N 0.85 1.19 -2.54; N -2.10 0.40 2.03; Al 2.42 0.17 1.87; N 0.75 -0.04 2.98; N 2.44 -1.28 -1.64; Al 1.03 -3.02 0.64; N -0.10 -2.01 -2.57; Al 0.46 -0.43 -3.39; N -0.35 3.37 -0.77"}, "highest_top": {"distance_from_the_lowest_site_Å": 7.6, "film's_bonds_changed_since_then": "none", "neighbours_Å": "N 1.64, N 1.68, Al 2.23, Al 2.49", "guest's_Bader_charge_e": 1.7, "cell's_moment_μB": 0, "film's_strain_energy_eV": 2.6, "atoms_within_3.6_Å_of_the_guest_xyz": "N 1.33 0.87 -0.40; N -0.99 0.54 1.25; Al 0.38 1.88 1.15; Al -1.41 -1.63 1.25; Al 1.79 -0.45 -1.78; N 1.30 -2.01 -0.93; Al -2.48 0.87 0.08; N -2.42 -0.97 -0.41; N -1.92 1.70 -1.43; Al 2.79 0.58 0.94; N 1.60 1.13 2.31; N 0.12 -1.91 2.42; Al -0.56 1.42 -2.69; N 0.50 -0.13 -3.19; Al 1.58 -0.75 2.81; Al 1.89 2.36 -1.45; Al -0.10 -3.23 -1.01; N 2.88 -1.20 1.51"}, "hops": [{"top_eV": 1.81, "neighbours_at_the_top_Å": "N 1.64, N 1.75, N 2.20, Al 2.40", "next_site_eV": 1.17, "neighbours_there_Å": "N 1.70, N 1.74, N 1.75, Al 2.50", "guest_moves_Å": 3.5, "film's_largest_move_Å": 1.2, "lesser_sites_passed": 1}, {"top_eV": 1.35, "neighbours_at_the_top_Å": "N 1.76, N 1.80, N 1.86, N 2.03, Al 2.37", "next_site_eV": 0.93, "neighbours_there_Å": "N 1.62, N 1.63, N 1.71, Al 2.24", "guest_moves_Å": 1.4, "film's_largest_move_Å": 1.0}, {"top_eV": 2.03, "neighbours_at_the_top_Å": "N 1.61, N 1.66, Al 2.06, N 2.06", "next_site_eV": 1.87, "neighbours_there_Å": "N 1.63, N 1.74, N 1.80, Al 2.18", "guest_moves_Å": 2.6, "film's_largest_move_Å": 0.6, "lesser_sites_passed": 1}, {"top_eV": 2.6, "neighbours_at_the_top_Å": "N 1.64, N 1.68, Al 2.23, Al 2.49", "next_site_eV": 1.04, "neighbours_there_Å": "N 1.61, N 1.67, N 1.88, Al 2.21, Al 2.33", "guest_moves_Å": 2.6, "film's_largest_move_Å": 1.0, "lesser_sites_passed": 2}, {"top_eV": 1.38, "neighbours_at_the_top_Å": "N 1.58, N 1.60, Al 2.22", "next_site_eV": 1.11, "neighbours_there_Å": "N 1.70, N 1.74, N 1.88, N 1.92, Al 2.25, Al 2.29, Al 2.33, Al 2.35", "guest_moves_Å": 1.3, "film's_largest_move_Å": 0.2}], "film's_bonds_changed_at_the_end": {"broken": {"Al–N": 1}, "made": {"Al–N": 2}}, "lasting_change_in_the_film_eV": -0.16}}, "cell 2": {"search": "10 paths that a learned potential proposed, 217 pulls and 13 bands met 103 sites and 29 converged saddles, in 7,515 force calls, of which the last 3,702 gained little or nothing.", "barrier_eV": {"r²SCAN": 2.75, "r²SCAN+rVV10": 2.74, "PBEsol": 2.42, "HSE06": 2.69, "DD-PBE0": 2.68}, "r²SCAN": {"lowest_site": {"film's_bonds_changed": {"broken": {"Al–N": 2}, "made": {"Al–N": 1}}, "neighbours_Å": "N 1.60, N 1.67, N 1.79, Al 2.28", "guest's_Bader_charge_e": 1.71, "cell's_moment_μB": 0, "film's_strain_energy_eV": 3.22, "atoms_within_3.6_Å_of_the_guest_xyz": "N -1.00 -0.15 1.24; N -0.20 0.91 -1.39; N 1.75 -0.34 0.07; Al 1.67 1.38 -0.73; Al 1.59 -1.79 -1.16; Al -0.45 -1.58 2.28; Al -1.77 1.96 -0.98; Al -1.12 1.63 2.01; Al -2.78 -0.59 0.58; Al 0.00 -0.04 -3.05; N -1.02 2.86 0.55; Al 2.34 -0.83 1.88; N 0.31 -3.18 -1.00; N 1.33 -2.31 2.07; N 1.71 -0.91 -2.77; N -3.26 1.04 -0.24; N 2.11 2.65 0.65; Al -1.32 -3.23 -0.04; N -2.77 -2.11 -0.63"}, "highest_top": {"distance_from_the_lowest_site_Å": 6.6, "film's_bonds_changed_since_then": {"broken": {"Al–N": 3}, "made": {"Al–N": 4}}, "neighbours_Å": "N 1.64, N 1.67, Al 2.08, Al 2.08, N 2.25", "guest's_Bader_charge_e": 1.7, "cell's_moment_μB": 0, "highest_filled_level": {"over_the_film's_valence_edge_eV": -0.39, "share_on_the_guest": 0.02}, "film's_strain_energy_eV": 3.77, "atoms_within_3.6_Å_of_the_guest_xyz": "N 1.26 -0.81 -0.66; N 0.29 1.63 0.23; Al 1.89 0.54 0.67; Al -1.57 1.37 0.05; N 0.86 -0.07 2.07; N -2.15 -0.33 0.70; N -1.60 0.62 -1.66; Al 0.25 -2.49 -0.46; Al -1.34 -1.68 1.79; Al 1.38 -0.16 -2.46; N 0.20 -2.68 1.44; N -1.26 -2.50 -1.44; Al -2.85 -0.78 -1.12; Al 1.47 -1.74 2.49; Al -0.27 0.66 3.36; Al 2.71 -2.08 -0.33; Al 1.01 3.12 1.03; N 1.37 1.67 -2.84"}, "hops": [{"top_eV": 2.56, "neighbours_at_the_top_Å": "N 1.49, N 1.58, Al 2.07, Al 2.19", "next_site_eV": 0.62, "neighbours_there_Å": "N 1.64, N 1.66, N 1.78, Al 2.25, Al 2.35", "guest_moves_Å": 3.7, "film's_largest_move_Å": 1.2, "lesser_sites_passed": 1}, {"top_eV": 2.75, "neighbours_at_the_top_Å": "N 1.64, N 1.67, Al 2.08, Al 2.08, N 2.25", "next_site_eV": 0.23, "neighbours_there_Å": "N 1.62, N 1.71, N 1.72, Al 2.35", "guest_moves_Å": 4.7, "film's_largest_move_Å": 1.3, "lesser_sites_passed": 4}, {"top_eV": 2.61, "neighbours_at_the_top_Å": "N 1.64, N 1.77, N 1.82, N 1.88, Al 2.08, Al 2.23", "next_site_eV": 0.44, "neighbours_there_Å": "N 1.62, N 1.72, N 1.80, Al 2.31", "guest_moves_Å": 2.8, "film's_largest_move_Å": 1.9, "lesser_sites_passed": 3}, {"top_eV": 2.26, "neighbours_at_the_top_Å": "N 1.75, N 1.76, N 2.03, N 2.21, Al 2.30, Al 2.59", "next_site_eV": 0.21, "neighbours_there_Å": "N 1.63, N 1.70, N 1.76", "guest_moves_Å": 3.2, "film's_largest_move_Å": 1.1}, {"top_eV": 2.0, "neighbours_at_the_top_Å": "N 1.55, N 1.57, Al 2.18, N 2.23", "next_site_eV": 0.48, "neighbours_there_Å": "N 1.57, N 1.64, N 1.77, Al 2.20", "guest_moves_Å": 2.5, "film's_largest_move_Å": 1.1, "lesser_sites_passed": 2}, {"top_eV": 1.47, "neighbours_at_the_top_Å": "N 1.55, N 1.65, N 2.23, Al 2.28, Al 2.66", "next_site_eV": 1.41, "neighbours_there_Å": "N 1.59, N 1.69, N 1.84, Al 2.20", "guest_moves_Å": 2.2, "film's_largest_move_Å": 0.4, "lesser_sites_passed": 1}], "film's_bonds_changed_at_the_end": {"broken": {"Al–N": 2}, "made": {"Al–N": 3}}, "lasting_change_in_the_film_eV": 0.0}}, "cell 3": {"search": "10 paths that a learned potential proposed, 339 pulls and 24 bands met 137 sites and 51 converged saddles, in 13,785 force calls, of which the last 4,867 gained little or nothing.", "barrier_eV": {"r²SCAN": 2.98, "r²SCAN+rVV10": 2.95, "PBEsol": 2.64, "HSE06": 3.01, "DD-PBE0": 2.99}, "r²SCAN": {"lowest_site": {"film's_bonds_changed": {"broken": {"Al–N": 3}, "made": {"Al–N": 2}}, "neighbours_Å": "N 1.59, N 1.67, N 1.71", "guest's_Bader_charge_e": 1.71, "cell's_moment_μB": 0, "film's_strain_energy_eV": 3.47, "atoms_within_3.6_Å_of_the_guest_xyz": "N -0.59 1.15 0.92; N 0.47 -1.59 -0.23; N 0.24 0.75 -1.52; Al 1.24 -0.77 -1.79; Al 0.35 2.26 -0.49; Al -1.27 -2.02 -0.83; Al -1.41 0.68 -2.28; Al 0.27 1.94 2.31; N -2.19 -0.93 -1.91; Al -2.38 1.07 1.60; Al 0.34 -3.30 0.59; N -2.64 -2.08 0.51; N 2.10 2.80 0.04; Al -1.93 -1.97 2.21"}, "highest_top": {"distance_from_the_lowest_site_Å": 4.6, "film's_bonds_changed_since_then": {"broken": {"Al–N": 3}, "made": {"Al–N": 3}}, "neighbours_Å": "N 1.58, N 1.64, Al 2.17, Al 2.38, Al 2.55", "guest's_Bader_charge_e": 1.69, "cell's_moment_μB": 0, "film's_strain_energy_eV": 3.61, "atoms_within_3.6_Å_of_the_guest_xyz": "N 1.43 -0.58 0.34; N -1.11 -0.85 0.85; Al 0.49 -0.67 2.00; N 1.03 2.09 -0.23; Al -1.32 -0.72 -1.84; N -1.56 1.07 -1.60; Al -0.86 2.37 -0.40; Al 1.85 -1.17 -1.34; Al 2.46 0.89 -0.03; N 0.31 -1.32 -2.40; Al -2.52 0.30 1.31; N -2.02 2.07 1.05; N -0.04 0.82 3.01; Al -1.70 -2.61 1.24; N 2.75 0.43 -1.92; Al -0.90 2.46 2.46; Al 1.96 2.27 -1.98"}, "hops": [{"top_eV": 2.26, "neighbours_at_the_top_Å": "N 1.66, N 1.68, N 1.69", "next_site_eV": 0.97, "neighbours_there_Å": "N 1.59, N 1.69, N 1.80", "guest_moves_Å": 2.7, "film's_largest_move_Å": 2.4, "lesser_sites_passed": 1}, {"top_eV": 2.98, "neighbours_at_the_top_Å": "N 1.58, N 1.64, Al 2.17, Al 2.38, Al 2.55", "next_site_eV": 1.77, "neighbours_there_Å": "N 1.62, N 1.64, N 1.69, Al 2.17, Al 2.57", "guest_moves_Å": 3.6, "film's_largest_move_Å": 2.6, "lesser_sites_passed": 2}, {"top_eV": 2.97, "neighbours_at_the_top_Å": "N 1.65, N 1.73, N 1.74, Al 2.02, Al 2.18, Al 2.34", "next_site_eV": 0.36, "neighbours_there_Å": "N 1.58, N 1.66, N 1.67, Al 2.27, Al 2.67", "guest_moves_Å": 2.4, "film's_largest_move_Å": 0.6}, {"top_eV": 2.37, "neighbours_at_the_top_Å": "N 1.74, N 1.81, N 1.84, Al 2.32", "next_site_eV": 1.54, "neighbours_there_Å": "N 1.61, N 1.75, N 1.79, Al 2.23", "guest_moves_Å": 3.1, "film's_largest_move_Å": 1.0, "lesser_sites_passed": 3}, {"top_eV": 2.89, "neighbours_at_the_top_Å": "N 1.54, N 1.54, Al 2.36", "next_site_eV": 1.91, "neighbours_there_Å": "N 1.64, N 1.72, N 1.78, N 1.94, Al 2.06, Al 2.35", "guest_moves_Å": 3.8, "film's_largest_move_Å": 0.9, "lesser_sites_passed": 3}, {"top_eV": 2.63, "neighbours_at_the_top_Å": "N 1.59, N 1.80, N 1.93, N 1.95, Al 2.18, Al 2.19, Al 2.30, Al 2.34", "next_site_eV": 1.67, "neighbours_there_Å": "N 1.60, N 1.64, N 1.64, Al 2.18, Al 2.26", "guest_moves_Å": 3.1, "film's_largest_move_Å": 1.0, "lesser_sites_passed": 4}], "film's_bonds_changed_at_the_end": {"broken": {"Al–N": 3}, "made": {"Al–N": 4}}, "lasting_change_in_the_film_eV": -0.69}}}, "run_times": ["further relaxations at one charge, in r²SCAN at the searches' cutoff, in our DFT code, 3 runs (109 atoms): 45 to 49 s each on one H100.", "a stretch of the search for hops, in r²SCAN at the searches' cutoff, in our DFT code, 7 runs (109 atoms): 259 to 1,097 s each on one H100.", "searches for saddles and their ends with a learned potential, and not DFT, 6 runs (109 atoms): 160 to 395 s each on one shared H100.", "saddles from proposed paths, in r²SCAN at the searches' cutoff, in our DFT code, 3 runs (109 atoms): 52 to 90 s each on one H100.", "bands that could complete a lower chain, in r²SCAN at the searches' cutoff, in our DFT code, 4 runs (109 atoms): 28 to 34 s each on one H100.", "single points in r²SCAN, with the search for lower states, in our DFT code, 12 runs (108 to 109 atoms): 40 to 388 s each on 8 vCPUs (AMD EPYC 9755).", "single points in r²SCAN, then r²SCAN+rVV10, then PBEsol, with the search for lower states, in our DFT code, 8 runs (109 atoms): 61 to 144 s each on 8 vCPUs (AMD EPYC 9755).", "single points in HSE06, then DD-PBE0, with the search for lower states, in our DFT code, 8 runs (109 atoms): 14 to 28 s each on one H100.", "relaxations of the film with the guest taken out, in r²SCAN at the searches' cutoff, in our DFT code, 3 runs (108 atoms): 133 to 319 s each on 4 vCPUs (AMD EPYC 9755)."]}